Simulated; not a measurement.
{"formula": "GdV0.625Ti0.375O3", "space_group": "Pnma", "property": "random alloy", "of": {"alloy": "GdV1-xTixO3", "x": 0.375}, "method": {"name": "r²SCAN+U (U = 1 eV on V and 1.4 eV on Ti) on a special quasirandom cell of 80 atoms, at 0 K and without the entropy of mixing; the gap is HSE06's without spin–orbit coupling, from that cell's highest filled level to its lowest empty one", "program": "The DFT code, and icet 4.0 for the arrangement", "known_error": "In our tests on seven magnetic oxides of Ti or V, HSE06's gap was 0.9 to 2.2 eV wider than the measured one."}, "notes": ["The gap is that of one small arrangement, whose outermost levels may lie on a few atoms, so it can differ in a larger cell.", "HSE06 can hold up the moments of an open d shell, and open a false gap in a compound that is really a metal, or make a real gap far too wide.", "r²SCAN+U can choose the wrong magnetic order for an end member, or give one to a crystal that really has none.", "The distances are means over each shared site's 6 nearest atoms.", "The formation energy is relative to ferromagnetic hcp Gd, V's fitted energy, Ti's fitted energy and O₂'s fitted energy."], "caution": "Some of these results are doubtful; see the notes after them.", "values": {"band_gap_eV": 1.02, "mixing_energy_meV_per_atom": -10.3, "interaction_parameter_eV_per_shared_site": -0.219, "formation_energy_eV_per_atom": -3.363, "net_spin_moment_μB_per_atom": 1.07, "mean_sizes_of_spin_moments_in_atomic_spheres_μB": {"Gd": 6.82, "V": 1.83, "Ti": 0.12}, "density_g_per_cm3": 7.26, "volume_Å3_per_atom": 11.67, "volume_above_vegards_law_percent": 0.1, "mean_nearest_neighbour_distances_Å": {"V–O": 2.06, "Ti–O": 1.98}}, "structure": {"cell": {"a": 5.669, "b": 7.694, "c": 5.35}, "sites": [["Gd", "4c", 0.0663, 0.25, 0.4825], [{"V": 0.625, "Ti": 0.375}, "4a", 0, 0, 0], ["O", "4c", 0.4628, 0.25, 0.6068], ["O", "8d", 0.1974, 0.5548, 0.6947]], "relaxed_in": "r²SCAN+U", "starting_structure": "one between the relaxed GdVO3 and GdTiO3, both begun in the structure of GdVO3, which is a calculated one from the Materials Project"}, "ground_state": {"method": "r²SCAN+U", "program": "dft", "energy_above_hull_meV_per_atom": 0}, "notes_on_the_results": {"notes": ["Among measured and predicted phases the hull is of Gd2TiO5 (Pnma), GdVO3 (Pnma), TiVO3 (R-3) and V, and lies 3 meV per atom below the end members in this structure, from which the mixing energy is taken. The alloy lies below that hull.", "The cell's spins were started in the ferrimagnetic order that was found for GdVO3, but any on Ti as they lie in GdTiO3, with its ions' orbitals filled as in the end members. No other start was tried, so a lower state may exist, and a real alloy's spins may be disordered. The mixing energy is taken from each end member's own lowest state, which for GdTiO3 is ferrimagnetic.", "Of its spins, 10 of the 10 on V ended against the net moment, and none had turned over.", "The structure is the supercell's average, in GdVO3's symmetry, and the atoms lie up to 0.12 Å from its sites. A learned potential took the relaxation's first steps, and DFT finished it.", "The lowest calculated mixture of competing phases rests on the fitted energy of V, with which that metal's compounds are usually off by 0.1 eV for each of its atoms, and seldom by over 0.3. Alloys and other metal-rich compounds of V are left out in r²SCAN+U, and one of them might lower the mixture."]}, "run_times": {"this_property": ["r²SCAN+U single point, 12 runs (20 atoms, spin-polarised): from 8 s (24 k-points, light settings) to 2.1 min (180 k-points) on 4 vCPUs, summing to 13 min.", "r²SCAN+U single point, 33 runs (spin-polarised, light settings): from 15 s to 1.8 min (both of those: 20 atoms, 90 k-points) on 16 vCPUs, summing to 22 min.", "r²SCAN+U search for the lowest filling of the orbitals, 4 runs (20 atoms, 18 k-points, spin-polarised, light settings): 24 s to 13 min each on 4 vCPUs, summing to 16 min.", "r²SCAN+U relaxation, 2 runs (20 atoms, spin-polarised): 80 s (36 k-points, 9 steps) and 5.1 min (180 k-points, 5 steps) on 4 vCPUs (Intel Xeon).", "r²SCAN+U relaxation (20 atoms, 90 k-points, spin-polarised, 4 steps): 23 s on 16 vCPUs (AMD EPYC).", "r²SCAN+U single point with band energies (20 atoms, 180 k-points, bands at 117 k-points, spin-polarised): 4 s on one H100 GPU.", "r²SCAN+U single point with band energies (20 atoms, 180 k-points, bands at 42 k-points, spin-polarised): 88 s on 4 vCPUs (Intel Xeon Platinum 8488C).", "The learned potential PET-OMat, first guess at the structure, which DFT may not use (20 atoms): 10 s on 4 vCPUs (AMD EPYC).", "r²SCAN+U single point, 26 runs (20 atoms, spin-polarised): from 12 s (24 k-points, light settings) to 37 s (36 k-points, light settings) on 4 vCPUs (AMD EPYC), summing to 11 min.", "r²SCAN+U single point, 20 runs (spin-polarised): from 6 s (20 atoms, 36 k-points, light settings) to 11 min (80 atoms, 48 k-points) on 16 vCPUs (AMD EPYC), summing to 16 min.", "r²SCAN+U relaxation, 3 runs (spin-polarised): from 17 s (20 atoms, 36 k-points, 5 steps) to 10 min (80 atoms, 3×3×3 k-mesh, 5 steps) on 16 vCPUs (AMD EPYC), summing to 11 min.", "r²SCAN+U single point with band energies, 6 runs (spin-polarised): from 18 s (20 atoms, 180 k-points, bands at 14 k-points) to 17 min (80 atoms, 48 k-points, bands at 60 k-points) on 16 vCPUs (AMD EPYC), summing to 48 min.", "The learned potential PET-OMat, relaxations of the shaken end members, with the choice of their supercell (80 atoms): 36 s on 4 vCPUs (AMD EPYC).", "icet and the learned potential PET-OMat, search for a special quasirandom structure, and its relaxation to start DFT from (80 atoms): 44 s on 4 vCPUs (AMD EPYC).", "r²SCAN+U relaxation, unconverged, 2 runs (80 atoms, 3×3×3 k-mesh, spin-polarised, 6 steps): 22 to 34 min each on 16 vCPUs (AMD EPYC).", "HSE06 single point with band energies (80 atoms, 8 k-points, bands at 3 k-points, spin-polarised): 8.7 min on 32 vCPUs (AMD EPYC).", "Together these used 49 vCPU-hours and 4 s of an H100.", "Its runs, timed or not, include those on its pure end members."]}}